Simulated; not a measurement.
{"formula": "Rb2IF7", "space_group": "C2/c", "property": "spin–orbit splittings at the band edges", "method": {"name": "r²SCAN with spin–orbit coupling", "program": "dft", "known_error": "In our tests on 11 semiconductors with no atom heavier than tellurium, r²SCAN's split-off energies were typically 5% under the measured ones (in Carrier and Wei, arXiv:cond-mat/0403409), while its gaps are usually too narrow, and its spin splittings have had only one test against measurement (Sakano et al., arXiv:1205.3005)."}, "notes": ["The bands, and so the gap, were made self-consistent with spin–orbit coupling, with no atom moved.", "The crystal has an inversion, which with time reversal keeps every level twofold, so no band's spins are split.", "The remaining notes are on the crystal's structure and ground state.", "The gap of a halide in r²SCAN is typically 25 to 35% too narrow, by our tests.", "With spin–orbit coupling a gap in r²SCAN is usually too narrow, so it needn't be nearer the real one than the gap without."], "caution": "The crystal's structure or ground state is in some doubt; see the notes after the results.", "structure": {"cell": {"a": 14.526, "b": 6.809, "c": 9.055, "beta": 130.62}, "sites": [["Rb", "8f", 0.1745, 0.0277, 0.2504], ["I", "4e", 0, 0.5519, 0.25], ["F", "4e", 0, 0.848, 0.25], ["F", "8f", 0.0776, 0.3684, 0.024], ["F", "8f", 0.1103, 0.3006, 0.4181], ["F", "8f", 0.1613, 0.38, 0.8251]], "relaxed_in": "r²SCAN", "starting_structure": "a calculated one from the Alexandria database"}, "values": {"r²SCAN_gap_without_the_coupling_eV": 4.04, "r²SCAN_gap_with_the_coupling_eV": 3.87, "valence_top_at": "Γ", "conduction_bottom_at": "Γ", "valence_spin_splitting_meV": 0, "valence_spin_splitting_coefficient_α_eV_Å": 0, "conduction_spin_splitting_meV": 0, "conduction_spin_splitting_coefficient_α_eV_Å": 0}, "ground_state": {"method": "r²SCAN", "program": "dft", "energy_above_hull_meV_per_atom": 5, "magnetic_order": "none"}, "notes_on_the_results": {"notes": ["Without the coupling, neither edge is a threefold level that lies clear of the other bands, so no split-off energy is given.", "The remaining notes are on the crystal's structure and ground state.", "The crystal's relaxation moved far from the starting structure.", "The crystal lies 5 meV per atom above another structure of this formula, one built by analogy with a form of Cs₂IF₇, in space group P-1."]}, "run_times": {"this_property": ["r²SCAN+SOC single point with band energies (20 atoms, 30 k-points, with a search for the band edges over many further k-points): 21 s on 16 vCPUs (Intel Xeon)."]}}